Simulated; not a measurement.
{"formula": "Ce(HCO2)3", "space_group": "R3m", "property": "dielectric response", "method": {"name": "r²SCAN+U (U = 1 eV on Ce) finite displacements for the vibrations and the Born charges, by forces and Berry phases, and HSE06 perturbation theory for the electronic permittivity, at 0 K, in its magnetic order and averaged over that order's domains", "program": "dft", "known_error": "In our tests of this method on magnetic insulators in which HSE06 gave a value, most of them with a U, the electronic permittivity was typically 5% from the measured one (12 crystals, whose mean errors reached 10%), and the static one typically 7% (15, many measured at room temperature, whose mean errors reached 21%), but no tested crystal was molecular or hydrogen-bonded."}, "notes": ["Perturbation theory here doesn't take r²SCAN with spin, so the electronic permittivity is HSE06's, on the same structure.", "Harmonic stretches of bonds to H lie several per cent above the real ones.", "Any group that turns in the real crystal, and would add to the static permittivity, is held here in one orientation.", "The indices and the reflectance, at normal incidence, hold well below the gap and above the vibrations, and the polarisability is by Clausius and Mossotti's relation. A single permittivity is a mean over directions, and the single index and the reflectance follow from the mean electronic permittivity. The principal indices are listed lowest first, and the birefringence is their spread.", "Tensors have x along a and y in the plane of a and b, and a Born tensor is that of the atom at its site's listed position, with a row for each direction of the field. An element's sites are numbered in the structure's order.", "The listed frequencies are harmonic, at Γ and transverse, with each degenerate set given once. Stability away from Γ wasn't calculated.", "The static permittivity is for a cell that keeps its shape, so it leaves out any part from a piezoelectric strain.", "The remaining notes are on the crystal's structure and ground state.", "In our tests on UO₂, CeO₂ and CeF₃, the gap in r²SCAN+U was about 1 to 3 eV too narrow (against the measured gaps in Chen and Kaltsoyannis, J. Phys. Chem. C 126, 11426, 2022; Lukens et al., Chemical Science, 2023; and Itoh et al., Journal of Luminescence, 2009).", "r²SCAN+U can choose the wrong magnetic order, or give one to a crystal that really has none."], "caution": "The crystal's structure or ground state is in some doubt; see the notes after the results.", "values": {"static_permittivity": 7.61, "electronic_permittivity": 2.86, "ionic_permittivity": 4.75, "refractive_index": 1.69, "principal_refractive_indices": [1.68, 1.696, 1.696], "birefringence": 0.015, "reflectance_below_the_gap": 0.066, "electronic_polarisability_Å3_per_formula_unit": 12.4, "static_permittivity_tensor": [[8.01, 0, 0], [0, 8.01, 0], [0, 0, 6.8]], "electronic_permittivity_tensor": [[2.88, 0, 0], [0, 2.88, 0], [0, 0, 2.82]], "born_charges_e": [{"site": "Ce", "mean": 4.38, "tensor": [[4.43, 0, 0], [0, 4.43, 0], [0, 0, 4.29]]}, {"site": "H", "mean": 0.1, "tensor": [[0.05, 0.06, -0.02], [0.06, 0.13, 0.01], [-0.01, 0.01, 0.11]]}, {"site": "C", "mean": 1.62, "tensor": [[2.57, -1.3, 0.79], [-1.3, 1.07, -0.45], [0.51, -0.29, 1.2]]}, {"site": "O1", "mean": -1.52, "tensor": [[-2.06, 0.85, -0.99], [0.85, -1.08, 0.57], [-0.41, 0.24, -1.43]]}, {"site": "O2", "mean": -1.65, "tensor": [[-2.37, 0.95, 0.21], [0.95, -1.27, -0.12], [-0.23, 0.13, -1.31]]}], "infrared_active_frequencies_cm-1": [120, 152, 157, 177, 219, 240, 244, 268, 271, 779, 779, 1099, 1377, 1380, 1426, 1445, 1591, 1592, 3027, 3028], "permittivity_that_each_adds": [0.47, 1.08, 0.15, 0.12, 2.39, 0.08, 0.01, 0.08, 0.01, 0.04, 0.0, 0.0, 0.01, 0.02, 0.01, 0.04, 0.22, 0.02, 0.0, 0.0], "other_optical_frequencies_cm-1": [120, 196, 271, 1089], "highest_polar_longitudinal_frequency_cm-1": 3028}, "measured": ["Measured on CeH3(CO2)3 (R3m): highest zone-centre phonon 2910 cm⁻¹ (nanostructure, FT-IR absorption)."], "structure": {"cell": {"a": 10.676, "c": 4.128}, "sites": [["Ce", "3a", 0, 0, 0], ["H", "9b", 0.1617, 0.8383, 0.461], ["C", "9b", 0.1804, 0.8196, 0.2085], ["O", "9b", 0.1345, 0.8655, 0.9859], ["O", "9b", 0.2482, 0.7518, 0.1637]], "relaxed_in": "r²SCAN+U (U = 1 eV on Ce)", "starting_structure": "a measured one from the Crystallography Open Database"}, "ground_state": {"method": "r²SCAN+U", "program": "dft", "energy_above_hull_meV_per_atom": 121, "magnetic_order": "ferromagnetic", "kind_of_order_is_decided_in_this_method": false}, "notes_on_the_results": {"notes": ["Of the 4.75 that the ions add to the mean permittivity, 2.39 comes from the vibration at 219 cm⁻¹ (kinetic energy 52% O, 24% Ce and 15% C), 1.08 from that at 152 cm⁻¹ (46% Ce, 37% O and 15% C) and 0.47 from that at 120 cm⁻¹ (60% O, 22% C and 15% Ce). The polar vibrations' mean frequency, weighted by what each adds and taken over inverse squares, is 183 cm⁻¹.", "The lowest optical vibration's kinetic energy is 89% O, and the highest one's 92% H.", "For comparison, the crystal was relaxed again and calculated wholly in PBEsol, with a U of 4 eV on Ce. Its volume there is 1.2% smaller. Its gap on the k-mesh is then 3.25 eV. That gives a mean electronic permittivity of 3.16 and a static one of 7.55, with the lowest vibration at 117 cm⁻¹. That relaxation, and any run in PBEsol with phonons or Berry phases, count in this record's times, but not in its values.", "The remaining notes are on the crystal's structure and ground state.", "The magnetic order is undecided, since the lowest states are too close to rank with confidence.", "The gap depends on the order: in r²SCAN+U and on the same k-points, another state, with opposed spins and no net moment, has a gap that is 0.07 eV wider."]}, "run_times": {"this_property": ["r²SCAN+U finite-difference Γ-point phonons with their ground state (13 atoms, 112 k-points, spin-polarised): 8.0 min on 16 vCPUs (AMD EPYC).", "r²SCAN+U single point with Berry-phase polarisation, 27 runs (13 atoms, 7×7×7 k-mesh, spin-polarised): 51 s to 3.6 min each on 16 vCPUs, summing to 42 min.", "HSE06 single point (13 atoms, 54 k-points, spin-polarised): 2.4 min on 16 vCPUs (Intel Xeon).", "HSE06 DFPT permittivity and Born charges with their ground state (13 atoms, 54 k-points, spin-polarised): 6.1 min on 16 vCPUs (AMD EPYC).", "PBEsol+U single point, 4 runs (13 atoms, spin-polarised): from 5 s (54 k-points, light settings) to 42 s (112 k-points) on 4 vCPUs, summing to 64 s.", "PBEsol+U single point (13 atoms, 112 k-points, spin-polarised): 32 s on 16 vCPUs (Intel Xeon).", "PBEsol+U search for the lowest filling of the orbitals, 2 runs (13 atoms, 20 k-points, spin-polarised, light settings): 4 to 32 s each on 4 vCPUs (AMD EPYC).", "PBEsol+U relaxation, 2 runs (13 atoms, spin-polarised): 27 s (320 k-points, 2 steps) and 70 s (112 k-points, 14 steps) on 16 vCPUs.", "PBEsol+U single point with band energies (13 atoms, 320 k-points, bands at 80 k-points, spin-polarised): 23 s on 16 vCPUs (Intel Xeon).", "PBEsol+U single point with band energies (13 atoms, 320 k-points, bands at 10 k-points, spin-polarised): 25 s on 4 vCPUs (AMD EPYC).", "PBEsol+U DFPT Γ-point phonons, permittivity and Born charges with their ground state (13 atoms, 112 k-points, spin-polarised): 3.0 min on 16 vCPUs (AMD EPYC).", "Together these used 17 vCPU-hours."]}}